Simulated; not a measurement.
{"formula": "SrZrO3", "space_group": "P4mm", "property": "spin–orbit splittings at the band edges", "method": {"name": "r²SCAN with spin–orbit coupling", "program": "dft", "known_error": "In our tests on 11 semiconductors with no atom heavier than tellurium, r²SCAN's split-off energies were typically 5% under the measured ones (in Carrier and Wei, arXiv:cond-mat/0403409), while its gaps are usually too narrow, and its spin splittings have had only one test against measurement (Sakano et al., arXiv:1205.3005)."}, "notes": ["The bands, and so the gap, were made self-consistent with spin–orbit coupling, with no atom moved.", "The remaining notes are on the crystal's structure and ground state.", "The gap in r²SCAN is typically 20 to 30% too narrow, by our tests."], "structure": {"cell": {"a": 4.138, "c": 4.184}, "sites": [["Sr", "1a", 0, 0, 0], ["Zr", "1b", 0.5, 0.5, 0.4603], ["O", "1b", 0.5, 0.5, 0.9435], ["O", "2c", 0.5, 0, 0.4211]], "relaxed_in": "r²SCAN", "starting_structure": "a calculated one from the Materials Project"}, "values": {"r²SCAN_gap_without_the_coupling_eV": 3.93, "r²SCAN_gap_with_the_coupling_eV": 3.92, "valence_top_at": "A", "conduction_bottom_at": "Γ", "valence_spin_splitting_meV": 0, "valence_spin_splitting_coefficient_α_eV_Å": "under 0.05", "conduction_spin_splitting_meV": 0, "conduction_spin_splitting_coefficient_α_eV_Å": 0.08}, "ground_state": {"method": "r²SCAN", "program": "dft", "energy_above_hull_meV_per_atom": 49, "magnetic_order": "none"}, "notes_on_the_results": {"notes": ["Without the coupling, the valence edge at A has three levels within 79 meV. With it, the second pair of levels there lies 11 meV lower than the first, and the third 86 meV lower. The closest fit to one threefold level has a split-off energy of 17 meV. That doesn't count as a value, since unrelated levels can fit so small an energy by chance.", "Without the coupling, the conduction edge isn't a threefold level that lies clear of the other bands, so it gets no split-off energy.", "Spins at the valence edge: the band's two branches lie within 1 meV of each other. Near A they have no splitting that is linear in k, or one with a coefficient under 0.05 eV Å.", "Spins at the conduction edge: the band's two branches lie within 1 meV of each other. Near Γ they part by 2αk, with a linear coefficient α of 0.08 eV Å across [0 0 1] and next to nothing along it. The spins circle round the point at right angles to k, in Rashba's pattern. Their component along any one axis makes up at most 50% of their squared length, with each direction of k weighted by its splitting squared. Rashba's pattern makes up 100% of the spins' squared length, with the same weights.", "The remaining notes are on the crystal's structure and ground state.", "The crystal lies 49 meV per atom above another structure of this formula, a measured one (COD 1528398) in space group Pnma."]}, "run_times": {"this_property": ["r²SCAN+SOC single point with band energies (5 atoms, 128 k-points, with a search for the band edges over many further k-points): 10 s on 16 vCPUs (AMD EPYC)."]}}